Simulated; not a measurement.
{"material": "amorphous Ga₀.₈Y₀.₂O₁.₅ on GaN", "family": "amorphous insulators on GaN and silicon carbide", "design": {"channel": "GaN", "host": "Ga", "guest": "Y", "share": 0.2, "nitrogen": 0}, "what": "one periodic stack of amorphous Ga₀.₈Y₀.₂O₁.₅ and GaN(0001), with two interfaces", "formula": "Ga160Y10H18N120O84", "method": "Quenched from the melt with the learned potential PET-MAD, and partly relaxed in r²SCAN with the channel's inner planes held. The barriers use this stack's line-up, HSE06 edges for the channel, and dielectric-dependent PBE0 edges for the vibrating glass. The channel is two mirrored halves, whose backs are capped with hydrogen and face each other across a gap.", "check_against_measurements": {"summary": "Barriers for holes were compared with 18 photoemission values from three groups, mostly of simple oxides on GaN. A change of insulator within one group's values was 0.63 eV off, against 1.03 eV for predicting no change, but among the metal oxides alone it was hardly better than predicting no change. Barriers for electrons failed the same check (1.6 eV off, no better than no change), and oxynitrides, the interface's own dipole and the other properties are unchecked.", "properties": {"barrier for holes": {"bar": "missed, with an error in a change of 0.63 eV, where 0.5 was allowed and predicting no change gives 1.03", "least_change_taken_as_resolved": "0.65 eV"}}, "failed": {"barrier for electrons": "an error in a change of 1.63 eV, against a bar of 0.50 and 1.60 for predicting no change"}}, "known_limit": "Against 12 measured cases on GaN and SiC, ten of this method's conduction edges were within about 0.8 eV, as often high as low. MgO's was about 3 eV too low, and that of an oxide of Al and Ti 1.5 eV too high. So a change in the barrier for electrons between insulators was no better than predicting none.", "caveats": ["By our own rule, a cell is partly crystallised if its cations' strongest Bragg peak is over half a perfect crystal's. Glassy ones have 0.15 to 0.4 of it, and some lie between.", "The hybrid's gaps of these glasses can miss those of real films by about 2 eV either way. Silica's is 9.9 eV against a measured 8.9 (Afanas'ev and Stesmans, 2000), and MgO's barriers on GaN are 2.3 eV for holes and 0.1 for electrons, against a measured 1.2 and 2.8 (Supardan and colleagues, 2019)."], "against_photoemission": "This very pair wasn't compared. In the check's Ga₂O₃ on GaN, the insulator's conduction edge over the channel's valence edge is 0.38 eV below one group's measured value, and the barrier for holes is within 0.1 eV of one group's measured value. This design may miss by another amount.", "quench_ps": 13.8, "partly_crystallised": false, "strongest_bragg_peak_of_the_cations": 0.202, "barriers_ev": {"electrons": 0.504, "holes": 1.248}, "r2scan_gap_at_one_k_point_ev": 2.345, "largest_force_left_ev_angstrom": 0.442, "structure_from_learned_potential": {"lattice_angstrom": [[9.567, 5.524, 0.0], [-9.567, 5.524, 0.0], [0.0, 0.0, 47.32]], "sites_fractional": [["Ga", 0.9982, 0.4921, 0.5925], ["Ga", 0.1706, 0.8306, 0.5915], ["Ga", 0.9961, 0.992, 0.593], ["Ga", 0.1639, 0.3228, 0.5932], ["Ga", 0.3308, 0.6565, 0.5907], ["Ga", 0.3329, 0.1621, 0.5926], ["Ga", 0.4989, 0.4933, 0.5916], ["Ga", 0.6608, 0.8251, 0.5948], ["Ga", 0.4989, 0.9952, 0.5924], ["Ga", 0.6677, 0.3281, 0.593], ["Ga", 0.8346, 0.6636, 0.5938], ["Ga", 0.8288, 0.1599, 0.5914], ["N", 0.1639, 0.6593, 0.5789], ["N", 0.3337, 0.9969, 0.5788], ["N", 0.1638, 0.1582, 0.5791], ["N", 0.3287, 0.4894, 0.5786], ["N", 0.4977, 0.8276, 0.5792], ["N", 0.5018, 0.3285, 0.579], ["N", 0.6677, 0.6622, 0.58], ["N", 0.8272, 0.9915, 0.5795], ["N", 0.6639, 0.1604, 0.5786], ["N", 0.8337, 0.4972, 0.5797], ["N", 0.0015, 0.8285, 0.5796], ["N", 0.9999, 0.3278, 0.5795], ["Ga", 0.1661, 0.6656, 0.5378], ["Ga", 0.3336, 0.0, 0.5378], ["Ga", 0.1663, 0.1655, 0.5381], ["Ga", 0.3324, 0.4981, 0.5377], ["Ga", 0.5007, 0.8332, 0.5381], ["Ga", 0.5005, 0.3327, 0.5381], ["Ga", 0.6672, 0.6667, 0.5385], ["Ga", 0.8321, 0.9984, 0.5384], ["Ga", 0.6662, 0.1659, 0.5378], ["Ga", 0.8332, 0.4999, 0.5383], ["Ga", 0.0, 0.8329, 0.5382], ["Ga", 0.0006, 0.333, 0.538], ["N", 0.0, 0.5, 0.5245], ["N", 0.1667, 0.8333, 0.5245], ["N", 0.0, 0.0, 0.5245], ["N", 0.1667, 0.3333, 0.5245], ["N", 0.3333, 0.6667, 0.5245], ["N", 0.3333, 0.1667, 0.5245], ["N", 0.5, 0.5, 0.5245], ["N", 0.6667, 0.8333, 0.5245], ["N", 0.5, 0.0, 0.5245], ["N", 0.6667, 0.3333, 0.5245], ["N", 0.8333, 0.6667, 0.5245], ["N", 0.8333, 0.1667, 0.5245], ["Ga", 0.0, 0.5, 0.4832], ["Ga", 0.1667, 0.8333, 0.4832], ["Ga", 0.0, 0.0, 0.4832], ["Ga", 0.1667, 0.3333, 0.4832], ["Ga", 0.3333, 0.6667, 0.4832], ["Ga", 0.3333, 0.1667, 0.4832], ["Ga", 0.5, 0.5, 0.4832], ["Ga", 0.6667, 0.8333, 0.4832], ["Ga", 0.5, 0.0, 0.4832], ["Ga", 0.6667, 0.3333, 0.4832], ["Ga", 0.8333, 0.6667, 0.4832], ["Ga", 0.8333, 0.1667, 0.4832], ["N", 0.1667, 0.6667, 0.4696], ["N", 0.3333, 1.0, 0.4696], ["N", 0.1667, 0.1667, 0.4696], ["N", 0.3333, 0.5, 0.4696], ["N", 0.5, 0.8333, 0.4696], ["N", 0.5, 0.3333, 0.4696], ["N", 0.6667, 0.6667, 0.4696], ["N", 0.8333, 1.0, 0.4696], ["N", 0.6667, 0.1667, 0.4696], ["N", 0.8333, 0.5, 0.4696], ["N", 0.0, 0.8333, 0.4696], ["N", 1.0, 0.3333, 0.4696], ["Ga", 0.1667, 0.6667, 0.4283], ["Ga", 0.3333, 1.0, 0.4283], ["Ga", 0.1667, 0.1667, 0.4283], ["Ga", 0.3333, 0.5, 0.4283], ["Ga", 0.5, 0.8333, 0.4283], ["Ga", 0.5, 0.3333, 0.4283], ["Ga", 0.6667, 0.6667, 0.4283], ["Ga", 0.8333, 1.0, 0.4283], ["Ga", 0.6667, 0.1667, 0.4283], ["Ga", 0.8333, 0.5, 0.4283], ["Ga", 0.0, 0.8333, 0.4283], ["Ga", 1.0, 0.3333, 0.4283], ["N", 0.0, 0.5, 0.4147], ["N", 0.1667, 0.8333, 0.4147], ["N", 0.0, 0.0, 0.4147], ["N", 0.1667, 0.3333, 0.4147], ["N", 0.3333, 0.6667, 0.4147], ["N", 0.3333, 0.1667, 0.4147], ["N", 0.5, 0.5, 0.4147], ["N", 0.6667, 0.8333, 0.4147], ["N", 0.5, 0.0, 0.4147], ["N", 0.6667, 0.3333, 0.4147], ["N", 0.8333, 0.6667, 0.4147], ["N", 0.8333, 0.1667, 0.4147], ["Ga", 0.0, 0.5, 0.3734], ["Ga", 0.1667, 0.8333, 0.3734], ["Ga", 0.0, 0.0, 0.3734], ["Ga", 0.1667, 0.3333, 0.3734], ["Ga", 0.3333, 0.6667, 0.3734], ["Ga", 0.3333, 0.1667, 0.3734], ["Ga", 0.5, 0.5, 0.3734], ["Ga", 0.6667, 0.8333, 0.3734], ["Ga", 0.5, 0.0, 0.3734], ["Ga", 0.6667, 0.3333, 0.3734], ["Ga", 0.8333, 0.6667, 0.3734], ["Ga", 0.8333, 0.1667, 0.3734], ["N", 0.1667, 0.6667, 0.3599], ["N", 0.3333, 1.0, 0.3599], ["N", 0.1667, 0.1667, 0.3599], ["N", 0.3333, 0.5, 0.3599], ["N", 0.5, 0.8333, 0.3599], ["N", 0.5, 0.3333, 0.3599], ["N", 0.6667, 0.6667, 0.3599], ["N", 0.8333, 1.0, 0.3599], ["N", 0.6667, 0.1667, 0.3599], ["N", 0.8333, 0.5, 0.3599], ["N", 0.0, 0.8333, 0.3599], ["N", 1.0, 0.3333, 0.3599], ["H", 0.3333, 1.0, 0.3383], ["H", 0.1667, 0.1667, 0.3383], ["H", 0.3333, 0.5, 0.3383], ["H", 0.5, 0.8333, 0.3383], ["H", 0.6667, 0.6667, 0.3383], ["H", 0.6667, 0.1667, 0.3383], ["H", 0.8333, 0.5, 0.3383], ["H", 0.0, 0.8333, 0.3383], ["H", 1.0, 0.3333, 0.3383], ["Ga", 0.0044, 0.5046, 0.0002], ["Ga", 0.1705, 0.8384, 0.9992], ["Ga", 0.0075, 0.0071, 0.002], ["Ga", 0.1711, 0.3392, 0.0002], ["Ga", 0.337, 0.6726, 0.9978], ["Ga", 0.3396, 0.1725, 0.0004], ["Ga", 0.5064, 0.5054, 0.0001], ["Ga", 0.6726, 0.8383, 0.0024], ["Ga", 0.4996, 0.003, 0.9984], ["Ga", 0.6743, 0.3418, 0.9992], ["Ga", 0.839, 0.6709, 0.0004], ["Ga", 0.8361, 0.1728, 0.002], ["N", 0.172, 0.6723, 0.0131], ["N", 0.3347, 0.0033, 0.0138], ["N", 0.1726, 0.1743, 0.0139], ["N", 0.3394, 0.5077, 0.0129], ["N", 0.5046, 0.837, 0.012], ["N", 0.5079, 0.3403, 0.014], ["N", 0.6727, 0.6731, 0.0135], ["N", 0.8366, 0.0035, 0.0139], ["N", 0.6663, 0.1703, 0.0131], ["N", 0.8391, 0.5056, 0.0138], ["N", 0.0036, 0.8376, 0.0139], ["N", 0.0051, 0.3383, 0.0144], ["Ga", 0.1675, 0.6676, 0.0544], ["Ga", 0.3332, 0.0002, 0.0546], ["Ga", 0.1683, 0.1684, 0.0551], ["Ga", 0.3343, 0.5014, 0.0543], ["Ga", 0.4995, 0.8336, 0.0544], ["Ga", 0.5014, 0.3341, 0.0548], ["Ga", 0.6674, 0.6668, 0.0552], ["Ga", 0.834, 0.0006, 0.0555], ["Ga", 0.6657, 0.1672, 0.0545], ["Ga", 0.8339, 0.5001, 0.0549], ["Ga", 0.0009, 0.8334, 0.0549], ["Ga", 0.0014, 0.3345, 0.0552], ["N", 0.0, 0.5, 0.0684], ["N", 0.1667, 0.8333, 0.0684], ["N", 0.0, 0.0, 0.0684], ["N", 0.1667, 0.3333, 0.0684], ["N", 0.3333, 0.6667, 0.0684], ["N", 0.3333, 0.1667, 0.0684], ["N", 0.5, 0.5, 0.0684], ["N", 0.6667, 0.8333, 0.0684], ["N", 0.5, 0.0, 0.0684], ["N", 0.6667, 0.3333, 0.0684], ["N", 0.8333, 0.6667, 0.0684], ["N", 0.8333, 0.1667, 0.0684], ["Ga", 0.0, 0.5, 0.1098], ["Ga", 0.1667, 0.8333, 0.1098], ["Ga", 0.0, 0.0, 0.1098], ["Ga", 0.1667, 0.3333, 0.1098], ["Ga", 0.3333, 0.6667, 0.1098], ["Ga", 0.3333, 0.1667, 0.1098], ["Ga", 0.5, 0.5, 0.1098], ["Ga", 0.6667, 0.8333, 0.1098], ["Ga", 0.5, 0.0, 0.1098], ["Ga", 0.6667, 0.3333, 0.1098], ["Ga", 0.8333, 0.6667, 0.1098], ["Ga", 0.8333, 0.1667, 0.1098], ["N", 0.1667, 0.6667, 0.1233], ["N", 0.3333, 1.0, 0.1233], ["N", 0.1667, 0.1667, 0.1233], ["N", 0.3333, 0.5, 0.1233], ["N", 0.5, 0.8333, 0.1233], ["N", 0.5, 0.3333, 0.1233], ["N", 0.6667, 0.6667, 0.1233], ["N", 0.8333, 1.0, 0.1233], ["N", 0.6667, 0.1667, 0.1233], ["N", 0.8333, 0.5, 0.1233], ["N", 0.0, 0.8333, 0.1233], ["N", 1.0, 0.3333, 0.1233], ["Ga", 0.1667, 0.6667, 0.1647], ["Ga", 0.3333, 1.0, 0.1647], ["Ga", 0.1667, 0.1667, 0.1647], ["Ga", 0.3333, 0.5, 0.1647], ["Ga", 0.5, 0.8333, 0.1647], ["Ga", 0.5, 0.3333, 0.1647], ["Ga", 0.6667, 0.6667, 0.1647], ["Ga", 0.8333, 1.0, 0.1647], ["Ga", 0.6667, 0.1667, 0.1647], ["Ga", 0.8333, 0.5, 0.1647], ["Ga", 0.0, 0.8333, 0.1647], ["Ga", 1.0, 0.3333, 0.1647], ["N", 0.0, 0.5, 0.1782], ["N", 0.1667, 0.8333, 0.1782], ["N", 0.0, 0.0, 0.1782], ["N", 0.1667, 0.3333, 0.1782], ["N", 0.3333, 0.6667, 0.1782], ["N", 0.3333, 0.1667, 0.1782], ["N", 0.5, 0.5, 0.1782], ["N", 0.6667, 0.8333, 0.1782], ["N", 0.5, 0.0, 0.1782], ["N", 0.6667, 0.3333, 0.1782], ["N", 0.8333, 0.6667, 0.1782], ["N", 0.8333, 0.1667, 0.1782], ["Ga", 0.0, 0.5, 0.2195], ["Ga", 0.1667, 0.8333, 0.2195], ["Ga", 0.0, 0.0, 0.2195], ["Ga", 0.1667, 0.3333, 0.2195], ["Ga", 0.3333, 0.6667, 0.2195], ["Ga", 0.3333, 0.1667, 0.2195], ["Ga", 0.5, 0.5, 0.2195], ["Ga", 0.6667, 0.8333, 0.2195], ["Ga", 0.5, 0.0, 0.2195], ["Ga", 0.6667, 0.3333, 0.2195], ["Ga", 0.8333, 0.6667, 0.2195], ["Ga", 0.8333, 0.1667, 0.2195], ["N", 0.1667, 0.6667, 0.2331], ["N", 0.3333, 1.0, 0.2331], ["N", 0.1667, 0.1667, 0.2331], ["N", 0.3333, 0.5, 0.2331], ["N", 0.5, 0.8333, 0.2331], ["N", 0.5, 0.3333, 0.2331], ["N", 0.6667, 0.6667, 0.2331], ["N", 0.8333, 1.0, 0.2331], ["N", 0.6667, 0.1667, 0.2331], ["N", 0.8333, 0.5, 0.2331], ["N", 0.0, 0.8333, 0.2331], ["N", 1.0, 0.3333, 0.2331], ["H", 0.3333, 1.0, 0.2546], ["H", 0.1667, 0.1667, 0.2546], ["H", 0.3333, 0.5, 0.2546], ["H", 0.5, 0.8333, 0.2546], ["H", 0.6667, 0.6667, 0.2546], ["H", 0.6667, 0.1667, 0.2546], ["H", 0.8333, 0.5, 0.2546], ["H", 0.0, 0.8333, 0.2546], ["H", 1.0, 0.3333, 0.2546], ["O", 0.6479, 0.559, 0.8331], ["O", 0.0118, 0.4927, 0.9615], ["O", 0.7074, 0.068, 0.8524], ["O", 0.4672, 0.874, 0.8973], ["O", 0.1676, 0.5483, 0.7271], ["O", 0.8326, 0.1834, 0.7343], ["O", 0.0061, 0.3384, 0.8039], ["Ga", 0.4758, 0.6326, 0.6513], ["Ga", 0.1723, 0.509, 0.9468], ["O", 0.4951, 0.8184, 0.8284], ["Ga", 0.0454, 0.8433, 0.8804], ["O", 0.9484, 0.1814, 0.9139], ["Ga", 0.6809, 0.5213, 0.9419], ["O", 0.6827, 0.1686, 0.9096], ["O", 0.1963, 0.9896, 0.704], ["O", 0.9756, 0.3082, 0.6771], ["Ga", 0.564, 0.6416, 0.7473], ["O", 0.8939, 0.5884, 0.8063], ["O", 0.0579, 0.2986, 0.8545], ["Ga", 0.6672, 0.1814, 0.8311], ["Ga", 0.6574, 0.0899, 0.7673], ["Ga", 0.4177, 0.2365, 0.8236], ["Ga", 0.9761, 0.1412, 0.6469], ["Ga", 0.1786, 0.6943, 0.7491], ["O", 0.8642, 0.6806, 0.6336], ["Y", 0.7392, 0.4434, 0.7783], ["O", 0.7452, 0.8318, 0.8179], ["Y", 0.1653, 0.5174, 0.6826], ["O", 0.3295, 0.3794, 0.8285], ["O", 0.3153, 0.156, 0.7424], ["O", 0.8428, 0.1754, 0.6304], ["O", 0.5957, 0.6333, 0.6812], ["O", 0.6837, 0.3102, 0.631], ["O", 0.1827, 0.808, 0.6309], ["Ga", 0.6412, 0.0091, 0.8917], ["Ga", 0.9567, 0.3731, 0.8387], ["Ga", 0.8927, 0.0602, 0.9443], ["Ga", 0.5767, 0.8272, 0.7921], ["Ga", 0.1338, 0.9854, 0.8188], ["O", 0.9719, 0.9652, 0.751], ["O", 0.1224, 0.4697, 0.9079], ["O", 0.8424, 0.677, 0.9609], ["Y", 0.6903, 0.4685, 0.8753], ["O", 0.9706, 0.8494, 0.8011], ["O", 0.5081, 0.3705, 0.7908], ["Ga", 0.9006, 0.9722, 0.7902], ["Ga", 0.3104, 0.1478, 0.8812], ["O", 0.324, 0.8541, 0.7338], ["Ga", 0.4687, 0.4614, 0.6971], ["O", 0.7379, 0.8863, 0.9429], ["O", 0.3194, 0.674, 0.9582], ["O", 0.3307, 0.6513, 0.6299], ["O", 0.7218, 0.293, 0.6833], ["Ga", 0.1442, 0.2905, 0.815], ["Ga", 0.3299, 0.3197, 0.6485], ["Ga", 0.895, 0.7769, 0.7418], ["O", 0.2106, 0.3306, 0.7755], ["O", 0.8445, 0.1731, 0.964], ["O", 0.4889, 0.9306, 0.7809], ["O", 0.5004, 0.6389, 0.7846], ["Y", 0.3189, 0.8467, 0.9275], ["O", 0.364, 0.2007, 0.9627], ["O", 0.7832, 0.3509, 0.8469], ["O", 0.8533, 0.428, 0.7441], ["Ga", 0.4575, 0.8443, 0.7104], ["O", 0.102, 0.2265, 0.7208], ["Ga", 0.9999, 0.8436, 0.9476], ["O", 0.0807, 0.6707, 0.6801], ["O", 0.6985, 0.6226, 0.9084], ["O", 0.0455, 0.7438, 0.7408], ["Ga", 0.0122, 0.6632, 0.6446], ["O", 0.1507, 0.8368, 0.9604], ["Ga", 0.9306, 0.1654, 0.705], ["O", 0.5319, 0.5209, 0.9616], ["O", 0.467, 0.2785, 0.8607], ["Ga", 0.353, 0.3019, 0.7657], ["Ga", 0.3842, 0.0471, 0.7252], ["Ga", 0.8311, 0.7085, 0.8243], ["O", 0.7427, 0.9822, 0.7779], ["O", 0.3816, 0.7392, 0.6781], ["O", 0.7218, 0.8904, 0.8828], ["O", 0.7019, 0.3669, 0.9598], ["O", 0.457, 0.4576, 0.7358], ["O", 0.3258, 0.4623, 0.6746], ["Ga", 0.3493, 0.817, 0.6458], ["Ga", 0.0776, 0.8013, 0.7029], ["O", 0.1462, 0.6029, 0.7822], ["Y", 0.5211, 0.1735, 0.9358], ["O", 0.9641, 0.9805, 0.6311], ["O", 0.1604, 0.0051, 0.8592], ["O", 0.4773, 0.0951, 0.829], ["O", 0.9883, 0.4898, 0.6334], ["Ga", 0.052, 0.5758, 0.8859], ["O", 0.3456, 0.1749, 0.6311], ["O", 0.7126, 0.2328, 0.7933], ["O", 0.0762, 0.5628, 0.8472], ["O", 0.471, 0.9889, 0.9607], ["O", 0.8735, 0.4815, 0.8992], ["O", 0.2099, 0.8441, 0.8179], ["O", 0.9637, 0.8795, 0.9114], ["O", 0.3379, 0.0533, 0.9093], ["O", 0.1359, 0.757, 0.8968], ["Ga", 0.4909, 0.5156, 0.8127], ["O", 0.0347, 0.0971, 0.8144], ["O", 0.2808, 0.1245, 0.7996], ["O", 0.8965, 0.7122, 0.8602], ["O", 0.5599, 0.7905, 0.7317], ["O", 0.1913, 0.3631, 0.9607], ["O", 0.5524, 0.3695, 0.9158], ["O", 0.2422, 0.2591, 0.8972], ["Ga", 0.7622, 0.8051, 0.9113], ["Y", 0.5113, 0.1706, 0.66], ["Ga", 0.6721, 0.8879, 0.8461], ["Ga", 0.7444, 0.2822, 0.7208], ["Ga", 0.0817, 0.6564, 0.8131], ["Y", 0.8026, 0.8098, 0.6631], ["O", 0.7314, 0.6468, 0.757], ["O", 0.4687, 0.4817, 0.6298], ["Ga", 0.3994, 0.9154, 0.8159], ["Y", 0.0492, 0.3773, 0.7584], ["O", 0.4303, 0.2979, 0.6802], ["O", 0.886, 0.0308, 0.6789], ["Y", 0.8683, 0.3295, 0.9301], ["O", 0.1527, 0.2848, 0.6329], ["O", 0.9007, 0.7824, 0.7017], ["O", 0.5769, 0.1624, 0.7411], ["O", 0.4799, 0.9854, 0.6317], ["Ga", 0.1323, 0.082, 0.7288], ["Ga", 0.0952, 0.2851, 0.8907], ["O", 0.6332, 0.7889, 0.6333], ["Ga", 0.8384, 0.3197, 0.6517], ["O", 0.4712, 0.0109, 0.6938], ["O", 0.0114, 0.0084, 0.9629], ["Y", 0.3598, 0.3509, 0.9366]]}, "structure_after_r2scan": {"lattice_angstrom": [[9.567, 5.524, 0.0], [-9.567, 5.524, 0.0], [0.0, 0.0, 47.32]], "sites_fractional": [["Ga", 0.9964, 0.4937, 0.5932], ["Ga", 0.1679, 0.8313, 0.592], ["Ga", 0.995, 0.994, 0.5935], ["Ga", 0.1624, 0.3245, 0.5932], ["Ga", 0.3303, 0.6598, 0.5911], ["Ga", 0.3309, 0.1633, 0.5934], ["Ga", 0.4968, 0.4939, 0.5915], ["Ga", 0.66, 0.8273, 0.5944], ["Ga", 0.4973, 0.9971, 0.5933], ["Ga", 0.6664, 0.3297, 0.5938], ["Ga", 0.8319, 0.6651, 0.5941], ["Ga", 0.8276, 0.1619, 0.5919], ["N", 0.1626, 0.6606, 0.5792], ["N", 0.3317, 0.9978, 0.5793], ["N", 0.1629, 0.1597, 0.5792], ["N", 0.3273, 0.492, 0.5787], ["N", 0.4969, 0.8305, 0.5793], ["N", 0.5004, 0.329, 0.5793], ["N", 0.6656, 0.6631, 0.5799], ["N", 0.8267, 0.9939, 0.5796], ["N", 0.6624, 0.1621, 0.5791], ["N", 0.8319, 0.4984, 0.58], ["N", 0.9996, 0.83, 0.5798], ["N", 0.9986, 0.3298, 0.5796], ["Ga", 0.1658, 0.6656, 0.538], ["Ga", 0.3335, 0.0003, 0.5381], ["Ga", 0.1663, 0.1656, 0.5383], ["Ga", 0.3321, 0.4985, 0.5378], ["Ga", 0.5005, 0.8338, 0.5382], ["Ga", 0.5004, 0.3325, 0.5383], ["Ga", 0.6672, 0.6668, 0.5385], ["Ga", 0.8321, 0.9988, 0.5385], ["Ga", 0.6658, 0.166, 0.5381], ["Ga", 0.8329, 0.5, 0.5386], ["Ga", 0.9999, 0.8332, 0.5384], ["Ga", 0.0005, 0.3334, 0.5382], ["N", 0.0, 0.5, 0.5245], ["N", 0.1667, 0.8333, 0.5245], ["N", 0.0, 0.0, 0.5245], ["N", 0.1667, 0.3333, 0.5245], ["N", 0.3333, 0.6667, 0.5245], ["N", 0.3333, 0.1667, 0.5245], ["N", 0.5, 0.5, 0.5245], ["N", 0.6667, 0.8333, 0.5245], ["N", 0.5, 0.0, 0.5245], ["N", 0.6667, 0.3333, 0.5245], ["N", 0.8333, 0.6667, 0.5245], ["N", 0.8333, 0.1667, 0.5245], ["Ga", 0.0, 0.5, 0.4832], ["Ga", 0.1667, 0.8333, 0.4832], ["Ga", 0.0, 0.0, 0.4832], ["Ga", 0.1667, 0.3333, 0.4832], ["Ga", 0.3333, 0.6667, 0.4832], ["Ga", 0.3333, 0.1667, 0.4832], ["Ga", 0.5, 0.5, 0.4832], ["Ga", 0.6667, 0.8333, 0.4832], ["Ga", 0.5, 0.0, 0.4832], ["Ga", 0.6667, 0.3333, 0.4832], ["Ga", 0.8333, 0.6667, 0.4832], ["Ga", 0.8333, 0.1667, 0.4832], ["N", 0.1667, 0.6667, 0.4696], ["N", 0.3333, 1.0, 0.4696], ["N", 0.1667, 0.1667, 0.4696], ["N", 0.3333, 0.5, 0.4696], ["N", 0.5, 0.8333, 0.4696], ["N", 0.5, 0.3333, 0.4696], ["N", 0.6667, 0.6667, 0.4696], ["N", 0.8333, 1.0, 0.4696], ["N", 0.6667, 0.1667, 0.4696], ["N", 0.8333, 0.5, 0.4696], ["N", 0.0, 0.8333, 0.4696], ["N", 1.0, 0.3333, 0.4696], ["Ga", 0.1667, 0.6667, 0.4283], ["Ga", 0.3333, 1.0, 0.4283], ["Ga", 0.1667, 0.1667, 0.4283], ["Ga", 0.3333, 0.5, 0.4283], ["Ga", 0.5, 0.8333, 0.4283], ["Ga", 0.5, 0.3333, 0.4283], ["Ga", 0.6667, 0.6667, 0.4283], ["Ga", 0.8333, 1.0, 0.4283], ["Ga", 0.6667, 0.1667, 0.4283], ["Ga", 0.8333, 0.5, 0.4283], ["Ga", 0.0, 0.8333, 0.4283], ["Ga", 1.0, 0.3333, 0.4283], ["N", 0.0, 0.5, 0.4147], ["N", 0.1667, 0.8333, 0.4147], ["N", 0.0, 0.0, 0.4147], ["N", 0.1667, 0.3333, 0.4147], ["N", 0.3333, 0.6667, 0.4147], ["N", 0.3333, 0.1667, 0.4147], ["N", 0.5, 0.5, 0.4147], ["N", 0.6667, 0.8333, 0.4147], ["N", 0.5, 0.0, 0.4147], ["N", 0.6667, 0.3333, 0.4147], ["N", 0.8333, 0.6667, 0.4147], ["N", 0.8333, 0.1667, 0.4147], ["Ga", 0.0, 0.5, 0.3734], ["Ga", 0.1667, 0.8333, 0.3734], ["Ga", 0.0, 0.0, 0.3734], ["Ga", 0.1667, 0.3333, 0.3734], ["Ga", 0.3333, 0.6667, 0.3734], ["Ga", 0.3333, 0.1667, 0.3734], ["Ga", 0.5, 0.5, 0.3734], ["Ga", 0.6667, 0.8333, 0.3734], ["Ga", 0.5, 0.0, 0.3734], ["Ga", 0.6667, 0.3333, 0.3734], ["Ga", 0.8333, 0.6667, 0.3734], ["Ga", 0.8333, 0.1667, 0.3734], ["N", 0.1667, 0.6667, 0.3599], ["N", 0.3333, 1.0, 0.3599], ["N", 0.1667, 0.1667, 0.3599], ["N", 0.3333, 0.5, 0.3599], ["N", 0.5, 0.8333, 0.3599], ["N", 0.5, 0.3333, 0.3599], ["N", 0.6667, 0.6667, 0.3599], ["N", 0.8333, 1.0, 0.3599], ["N", 0.6667, 0.1667, 0.3599], ["N", 0.8333, 0.5, 0.3599], ["N", 0.0, 0.8333, 0.3599], ["N", 1.0, 0.3333, 0.3599], ["H", 0.3333, 1.0, 0.3383], ["H", 0.1667, 0.1667, 0.3383], ["H", 0.3333, 0.5, 0.3383], ["H", 0.5, 0.8333, 0.3383], ["H", 0.6667, 0.6667, 0.3383], ["H", 0.6667, 0.1667, 0.3383], ["H", 0.8333, 0.5, 0.3383], ["H", 0.0, 0.8333, 0.3383], ["H", 1.0, 0.3333, 0.3383], ["Ga", 0.0016, 0.5043, 0.0014], ["Ga", 0.17, 0.8378, 0.9991], ["Ga", 0.0053, 0.0064, 0.0027], ["Ga", 0.1677, 0.3383, 0.0007], ["Ga", 0.3362, 0.6721, 0.997], ["Ga", 0.3363, 0.173, 0.0007], ["Ga", 0.505, 0.5059, 0.0011], ["Ga", 0.6762, 0.8392, 0.9955], ["Ga", 0.4972, 0.999, 0.9978], ["Ga", 0.6708, 0.3398, 0.0003], ["Ga", 0.8353, 0.6688, 0.001], ["Ga", 0.8342, 0.1713, 0.003], ["N", 0.1719, 0.6724, 0.013], ["N", 0.334, 0.0037, 0.0134], ["N", 0.1703, 0.174, 0.0143], ["N", 0.3365, 0.5069, 0.0128], ["N", 0.5067, 0.8352, 0.0105], ["N", 0.5051, 0.3393, 0.0144], ["N", 0.6717, 0.6758, 0.0131], ["N", 0.8339, 0.0012, 0.0137], ["N", 0.6629, 0.1679, 0.0131], ["N", 0.836, 0.504, 0.0144], ["N", 0.0029, 0.8364, 0.0138], ["N", 0.0029, 0.3382, 0.0149], ["Ga", 0.1682, 0.6679, 0.0543], ["Ga", 0.3334, 0.0003, 0.0544], ["Ga", 0.1677, 0.1682, 0.0553], ["Ga", 0.3338, 0.5016, 0.0543], ["Ga", 0.5014, 0.8333, 0.0532], ["Ga", 0.5009, 0.3341, 0.055], ["Ga", 0.6675, 0.6689, 0.0545], ["Ga", 0.8321, 0.9987, 0.0549], ["Ga", 0.6648, 0.1665, 0.0545], ["Ga", 0.8335, 0.5002, 0.0553], ["Ga", 0.0008, 0.8332, 0.0549], ["Ga", 0.001, 0.3343, 0.0555], ["N", 0.0, 0.5, 0.0684], ["N", 0.1667, 0.8333, 0.0684], ["N", 0.0, 0.0, 0.0684], ["N", 0.1667, 0.3333, 0.0684], ["N", 0.3333, 0.6667, 0.0684], ["N", 0.3333, 0.1667, 0.0684], ["N", 0.5, 0.5, 0.0684], ["N", 0.6667, 0.8333, 0.0684], ["N", 0.5, 0.0, 0.0684], ["N", 0.6667, 0.3333, 0.0684], ["N", 0.8333, 0.6667, 0.0684], ["N", 0.8333, 0.1667, 0.0684], ["Ga", 0.0, 0.5, 0.1098], ["Ga", 0.1667, 0.8333, 0.1098], ["Ga", 0.0, 0.0, 0.1098], ["Ga", 0.1667, 0.3333, 0.1098], ["Ga", 0.3333, 0.6667, 0.1098], ["Ga", 0.3333, 0.1667, 0.1098], ["Ga", 0.5, 0.5, 0.1098], ["Ga", 0.6667, 0.8333, 0.1098], ["Ga", 0.5, 0.0, 0.1098], ["Ga", 0.6667, 0.3333, 0.1098], ["Ga", 0.8333, 0.6667, 0.1098], ["Ga", 0.8333, 0.1667, 0.1098], ["N", 0.1667, 0.6667, 0.1233], ["N", 0.3333, 1.0, 0.1233], ["N", 0.1667, 0.1667, 0.1233], ["N", 0.3333, 0.5, 0.1233], ["N", 0.5, 0.8333, 0.1233], ["N", 0.5, 0.3333, 0.1233], ["N", 0.6667, 0.6667, 0.1233], ["N", 0.8333, 1.0, 0.1233], ["N", 0.6667, 0.1667, 0.1233], ["N", 0.8333, 0.5, 0.1233], ["N", 0.0, 0.8333, 0.1233], ["N", 1.0, 0.3333, 0.1233], ["Ga", 0.1667, 0.6667, 0.1647], ["Ga", 0.3333, 1.0, 0.1647], ["Ga", 0.1667, 0.1667, 0.1647], ["Ga", 0.3333, 0.5, 0.1647], ["Ga", 0.5, 0.8333, 0.1647], ["Ga", 0.5, 0.3333, 0.1647], ["Ga", 0.6667, 0.6667, 0.1647], ["Ga", 0.8333, 1.0, 0.1647], ["Ga", 0.6667, 0.1667, 0.1647], ["Ga", 0.8333, 0.5, 0.1647], ["Ga", 0.0, 0.8333, 0.1647], ["Ga", 1.0, 0.3333, 0.1647], ["N", 0.0, 0.5, 0.1782], ["N", 0.1667, 0.8333, 0.1782], ["N", 0.0, 0.0, 0.1782], ["N", 0.1667, 0.3333, 0.1782], ["N", 0.3333, 0.6667, 0.1782], ["N", 0.3333, 0.1667, 0.1782], ["N", 0.5, 0.5, 0.1782], ["N", 0.6667, 0.8333, 0.1782], ["N", 0.5, 0.0, 0.1782], ["N", 0.6667, 0.3333, 0.1782], ["N", 0.8333, 0.6667, 0.1782], ["N", 0.8333, 0.1667, 0.1782], ["Ga", 0.0, 0.5, 0.2195], ["Ga", 0.1667, 0.8333, 0.2195], ["Ga", 0.0, 0.0, 0.2195], ["Ga", 0.1667, 0.3333, 0.2195], ["Ga", 0.3333, 0.6667, 0.2195], ["Ga", 0.3333, 0.1667, 0.2195], ["Ga", 0.5, 0.5, 0.2195], ["Ga", 0.6667, 0.8333, 0.2195], ["Ga", 0.5, 0.0, 0.2195], ["Ga", 0.6667, 0.3333, 0.2195], ["Ga", 0.8333, 0.6667, 0.2195], ["Ga", 0.8333, 0.1667, 0.2195], ["N", 0.1667, 0.6667, 0.2331], ["N", 0.3333, 1.0, 0.2331], ["N", 0.1667, 0.1667, 0.2331], ["N", 0.3333, 0.5, 0.2331], ["N", 0.5, 0.8333, 0.2331], ["N", 0.5, 0.3333, 0.2331], ["N", 0.6667, 0.6667, 0.2331], ["N", 0.8333, 1.0, 0.2331], ["N", 0.6667, 0.1667, 0.2331], ["N", 0.8333, 0.5, 0.2331], ["N", 0.0, 0.8333, 0.2331], ["N", 1.0, 0.3333, 0.2331], ["H", 0.3333, 1.0, 0.2546], ["H", 0.1667, 0.1667, 0.2546], ["H", 0.3333, 0.5, 0.2546], ["H", 0.5, 0.8333, 0.2546], ["H", 0.6667, 0.6667, 0.2546], ["H", 0.6667, 0.1667, 0.2546], ["H", 0.8333, 0.5, 0.2546], ["H", 0.0, 0.8333, 0.2546], ["H", 1.0, 0.3333, 0.2546], ["O", 0.6219, 0.5187, 0.832], ["O", 0.9994, 0.4907, 0.9628], ["O", 0.6616, 0.0335, 0.854], ["O", 0.4721, 0.8602, 0.8951], ["O", 0.1493, 0.558, 0.73], ["O", 0.8445, 0.1998, 0.7349], ["O", 0.9834, 0.3442, 0.806], ["Ga", 0.4737, 0.6342, 0.65], ["Ga", 0.1561, 0.5035, 0.9474], ["O", 0.4058, 0.791, 0.835], ["Ga", 0.0104, 0.8294, 0.8825], ["O", 0.9047, 0.1509, 0.9129], ["Ga", 0.6712, 0.5132, 0.9429], ["O", 0.6639, 0.1666, 0.9119], ["O", 0.1766, 0.9844, 0.7072], ["O", 0.9759, 0.3177, 0.6768], ["Ga", 0.544, 0.6585, 0.75], ["O", 0.865, 0.5924, 0.8084], ["O", 0.0286, 0.2895, 0.8568], ["Ga", 0.6298, 0.1607, 0.8355], ["Ga", 0.6115, 0.0685, 0.7741], ["Ga", 0.3814, 0.2348, 0.8247], ["Ga", 0.974, 0.1462, 0.6472], ["Ga", 0.1625, 0.7047, 0.7525], ["O", 0.8586, 0.6853, 0.6338], ["Y", 0.704, 0.4375, 0.784], ["O", 0.6126, 0.7455, 0.8333], ["Y", 0.1595, 0.5265, 0.6859], ["O", 0.3035, 0.3845, 0.8299], ["O", 0.3027, 0.1625, 0.7451], ["O", 0.8403, 0.1797, 0.6307], ["O", 0.5886, 0.6428, 0.6809], ["O", 0.6807, 0.314, 0.6321], ["O", 0.1755, 0.8076, 0.6315], ["Ga", 0.6724, 0.0294, 0.8938], ["Ga", 0.9278, 0.3633, 0.8411], ["Ga", 0.8844, 0.0542, 0.9465], ["Ga", 0.5323, 0.8106, 0.8038], ["Ga", 0.0859, 0.9809, 0.8231], ["O", 0.954, 0.9678, 0.7535], ["O", 0.0907, 0.4536, 0.9095], ["O", 0.8369, 0.6703, 0.9615], ["Y", 0.6642, 0.4551, 0.8767], ["O", 0.9012, 0.8506, 0.8085], ["O", 0.4696, 0.3669, 0.791], ["Ga", 0.8791, 0.9876, 0.789], ["Ga", 0.2811, 0.1371, 0.883], ["O", 0.3098, 0.8617, 0.7373], ["Ga", 0.4604, 0.4736, 0.6974], ["O", 0.7243, 0.8736, 0.953], ["O", 0.31, 0.6676, 0.9569], ["O", 0.3363, 0.6636, 0.6302], ["O", 0.7144, 0.2839, 0.6857], ["Ga", 0.1237, 0.2963, 0.8147], ["Ga", 0.3249, 0.324, 0.6493], ["Ga", 0.8705, 0.7761, 0.7437], ["O", 0.1807, 0.3308, 0.775], ["O", 0.8414, 0.1723, 0.9649], ["O", 0.4504, 0.9147, 0.7878], ["O", 0.4672, 0.6367, 0.7863], ["Y", 0.3133, 0.8422, 0.9254], ["O", 0.3496, 0.2037, 0.9629], ["O", 0.7527, 0.3289, 0.8518], ["O", 0.8162, 0.4169, 0.749], ["Ga", 0.4374, 0.8528, 0.712], ["O", 0.1075, 0.2287, 0.7178], ["Ga", 0.9951, 0.8372, 0.9488], ["O", 0.0568, 0.6672, 0.6818], ["O", 0.6667, 0.6127, 0.9113], ["O", 0.0223, 0.7439, 0.7433], ["Ga", 0.004, 0.6643, 0.6453], ["O", 0.1502, 0.8352, 0.96], ["Ga", 0.9335, 0.1773, 0.7048], ["O", 0.525, 0.5184, 0.9627], ["O", 0.43, 0.2745, 0.8625], ["Ga", 0.334, 0.325, 0.7629], ["Ga", 0.3647, 0.0497, 0.7271], ["Ga", 0.7769, 0.7005, 0.83], ["O", 0.7012, 0.9614, 0.7854], ["O", 0.3553, 0.7453, 0.6803], ["O", 0.711, 0.8846, 0.8885], ["O", 0.6887, 0.3597, 0.9607], ["O", 0.4376, 0.4742, 0.7359], ["O", 0.3194, 0.472, 0.6741], ["Ga", 0.3429, 0.8229, 0.6468], ["Ga", 0.054, 0.7964, 0.7051], ["O", 0.1226, 0.6101, 0.7853], ["Y", 0.4991, 0.1673, 0.9371], ["O", 0.9632, 0.9855, 0.6316], ["O", 0.1181, 0.9977, 0.8633], ["O", 0.4416, 0.0912, 0.8322], ["O", 0.9817, 0.4928, 0.6337], ["Ga", 0.0233, 0.567, 0.8882], ["O", 0.3422, 0.1794, 0.6319], ["O", 0.6776, 0.2204, 0.7979], ["O", 0.0414, 0.5537, 0.8498], ["O", 0.4599, 0.9799, 0.96], ["O", 0.8474, 0.4795, 0.903], ["O", 0.1563, 0.8397, 0.8216], ["O", 0.9369, 0.8684, 0.9148], ["O", 0.3233, 0.0414, 0.9088], ["O", 0.1136, 0.7511, 0.898], ["Ga", 0.4706, 0.5228, 0.8157], ["O", 0.0056, 0.1055, 0.8148], ["O", 0.2389, 0.1085, 0.804], ["O", 0.8577, 0.6966, 0.8637], ["O", 0.5461, 0.8018, 0.7311], ["O", 0.1774, 0.3588, 0.9612], ["O", 0.5347, 0.3598, 0.9167], ["O", 0.2109, 0.2439, 0.901], ["Ga", 0.7367, 0.7938, 0.9174], ["Y", 0.5063, 0.1771, 0.6613], ["Ga", 0.5479, 0.8288, 0.8615], ["Ga", 0.7279, 0.2708, 0.7242], ["Ga", 0.0458, 0.6503, 0.816], ["Y", 0.7982, 0.8172, 0.6636], ["O", 0.706, 0.654, 0.7596], ["O", 0.4647, 0.4823, 0.6296], ["Ga", 0.3457, 0.9101, 0.82], ["Y", 0.0208, 0.3901, 0.7611], ["O", 0.4285, 0.3099, 0.6812], ["O", 0.8796, 0.0379, 0.6791], ["Y", 0.8494, 0.3263, 0.9326], ["O", 0.1499, 0.2868, 0.6328], ["O", 0.8803, 0.7842, 0.7038], ["O", 0.5605, 0.1386, 0.743], ["O", 0.4753, 0.9906, 0.6326], ["Ga", 0.1181, 0.0816, 0.731], ["Ga", 0.0638, 0.266, 0.8921], ["O", 0.6327, 0.7925, 0.6328], ["Ga", 0.8328, 0.3207, 0.6531], ["O", 0.4469, 0.0157, 0.6948], ["O", 0.0072, 0.0054, 0.9634], ["Y", 0.3503, 0.358, 0.9368]]}, "definitions": "The barrier for holes is the channel's valence edge less the insulator's, and that for electrons is the insulator's conduction edge less the channel's. By our own rule, the glass's valence edge passes over one filled level for every 20 anions, which in oxides usually puts it 0.2 to 0.7 eV under the highest, and with nitrogen can put it further. Its conduction edge passes over up to as many empty levels that are spread over fewer than ten atoms.", "run_times": ["r²SCAN and HSE06 on the channel's crystal (4 atoms): 11 s on 16 vCPUs (Intel Xeon).", "melt, quench and vibrations of the glass with PET-MAD, 6 runs (115 atoms): 2,628 to 3,649 s each on 4 vCPUs (AMD EPYC).", "r²SCAN relaxation of the glass in the DFT code, 6 runs (115 atoms): 201 to 495 s each on 16 vCPUs (AMD EPYC).", "levels of the glass in the DFT code, once with HSE06 and twice with dielectric-dependent PBE0, 6 runs (115 atoms): 337 to 720 s each on 16 vCPUs (AMD EPYC, Intel Xeon).", "melt and quench of the insulator on the channel with PET-MAD, 10 runs (302 atoms): 763 to 1,830 s each on 16 vCPUs (AMD EPYC, Intel Xeon).", "r²SCAN relaxation of the stack in the DFT code, 10 runs (392 atoms): 367 to 997 s each on 16 vCPUs (Intel Xeon)."]}